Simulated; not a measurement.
{"formula": "Cu2MgSnSe4", "space_group": "I-4", "property": "point defect", "of": {"defect": "Se vacancy"}, "method": {"name": "DD-RSH-CAM supercell at one k-point, with the atoms held where r²SCAN left them after a search in PBEsol, and corrected for its size", "program": "VASP 6.6.1, with our DFT code for the band gap and the permittivities, and pydefect 0.10.1 for the correction", "known_error": "Seven anion vacancies' levels were 0.2 eV from measured ones on average."}, "notes": ["Those differ slightly, which adds to the error of any difference between the runs, and can by itself fail a check.", "The remaining notes are on the crystal's structure and ground state.", "r²SCAN puts Cu's and Ag's filled d levels too high, so such a compound's gap is typically 0.6 to 1.1 eV too narrow, and can close."], "caution": "Some of these results are doubtful; see the notes after them.", "structure": {"cell": {"a": 5.754, "c": 11.597}, "sites": [["Cu", "2a", 0, 0, 0], ["Cu", "2c", 0, 0.5, 0.25], ["Mg", "2b", 0, 0, 0.5], ["Sn", "2d", 0, 0.5, 0.75], ["Se", "8g", 0.2267, 0.25, 0.1239]], "relaxed_in": "r²SCAN", "starting_structure": "a calculated one from the Open Quantum Materials Database"}, "values": {"host_band_gap_eV": 1.35, "stable_charges": [0], "further_charges_may_be_stable": true, "transition_levels": []}, "ground_state": {"method": "r²SCAN", "program": "our DFT code", "energy_above_hull_meV_per_atom": 21, "magnetic_order": "none"}, "notes_on_the_results": {"notes": ["Charges from +2 to 0 were calculated, in a supercell of 48 atoms whose images lie 10.8 Å apart. There, at one mean-value k-point, away from Γ, VASP relaxed six defect structures with PBEsol, and then, with r²SCAN, the best at each charge that the defect held. A relaxation stops, often at its first step in the second functional, once it is predicted to gain under 4 meV more in the first or 8 meV in the second, and that gain is counted. One that runs out of steps may have up to 50 meV left. The size correction (after Kumagai and Oba) uses a static permittivity of 12.0 to 12.1 by axis, from our DFT code's perturbation theory with r²SCAN. That functional gives this crystal a direct gap of only 0.27 eV, so the permittivity is a rough one, from a coarse k-mesh that avoids the points of high symmetry.", "VASP then ran DD-RSH-CAM on one of the defect's structures and on the perfect cell, with the atoms held. Those are the states that were stable in r²SCAN or might become so, and the hybrid hasn't tested any other charge. The valence-band top is the perfect cell's highest level, moved by r²SCAN's step from its k-point to the true top, and the gap of 1.3 eV is DD-RSH-CAM's by our DFT code. These values leave out spin–orbit coupling, which narrows the ground state's gap by 0.03 eV. DD-RSH-CAM's share of exact exchange falls from 100% at short range to 9% at long range, which is the inverse of the crystal's electronic permittivity, and is half way between at 0.4 Å. In our tests DD-RSH-CAM gives Cu₂O its measured gap, but makes those of CuCl, CuBr and CuI 0.5 to 0.8 eV too wide.", "The defect is neutral at every Fermi level, with no level found in the gap. No positive state was found to be stable in the gap. No negative state was found to be stable in the gap.", "Counting from the valence-band top, the study from r²SCAN's energies, in HSE06's gap of 1.0 eV, has no level in the gap.", "At a charge of 0, its 2 nearest Cu (at first 2.42 Å away) move about 0.6 Å outwards, its nearest Mg (at first 2.57 Å away) moves about 0.05 Å outwards, and its nearest Sn (at first 2.58 Å away) moves about 0.5 Å inwards.", "No run was made at a negative charge, since the search stops where PBEsol shows no level of the defect's own for more electrons, so such a state isn't ruled out."]}, "run_times": {"this_property": ["Our DFT code, r²SCAN DFPT permittivity and Born charges with their ground state (8 atoms, 200 k-points, 10×10×10 k-mesh for the density and further k-points of its own for the field's response): 2.2 min on 16 vCPUs (AMD EPYC).", "Our DFT code, RPA@r²SCAN dielectric matrix at one q-point with its ground state (8 atoms, 4 k-points, 801 empty bands, 150 eV screening cutoff): 15 s on 16 vCPUs (AMD EPYC).", "Our DFT code, DD-RSH-CAM single point (8 atoms, 75 k-points): 65 s on 16 vCPUs (AMD EPYC).", "Our DFT code, DD-RSH-CAM's screened stand-in single point with band energies (8 atoms, 75 k-points, bands at 1 k-point): 65 s on 16 vCPUs (AMD EPYC).", "Our DFT code, r²SCAN single point (8 atoms, 4×4×4 k-mesh): 11 s on 4 vCPUs (AMD EPYC).", "Our DFT code, HSE06 single point with band energies, 2 runs (8 atoms, 75 k-points): 57 s (bands at 1 k-point) and 78 s (bands at 3 k-points) on 16 vCPUs (AMD EPYC).", "Our DFT code, HSE06 single point (8 atoms, 75 k-points): 39 s on 16 vCPUs (AMD EPYC).", "Our DFT code, r²SCAN single point with band energies (8 atoms, 5×5×5 k-mesh, bands at 4 k-points): 13 s on 4 vCPUs (AMD EPYC).", "Our DFT code, r²SCAN DFPT permittivity and Born charges with their ground state (8 atoms, 4×4×4 k-mesh): 3.1 min on 16 vCPUs (AMD EPYC).", "Our DFT code, r²SCAN DFPT Γ-point phonons with their ground state (8 atoms, 4×4×4 k-mesh): 12 min on 16 vCPUs (AMD EPYC).", "pydefect, finite-size charge corrections, 3 runs: 1 to 3 s each on 4 vCPUs (AMD EPYC), summing to 5 s.", "Its runs, timed or not, include those on the perfect crystal, and the semilocal search for the defect's structures."]}}